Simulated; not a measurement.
{"formula": "NiSe2O5", "space_group": "Pbcn", "property": "band gap", "method": {"name": "HSE06, without phonons or spin–orbit coupling", "program": "dft", "known_error": "In our tests on 44 magnetic insulators of 3d metals, HSE06 missed the measured gap, mostly an edge of absorption, by 0.7 eV on average, and was usually too wide."}, "notes": ["Excitations within a partly filled d shell can absorb light far below this gap.", "The remaining notes are on the crystal's structure and ground state.", "r²SCAN+U can choose the wrong magnetic order, or give one to a crystal that really has none."], "values": {"band_gap_eV": 4.05, "gap_type": "direct", "valence_top_at": "Γ", "conduction_bottom_at": "Γ", "least_direct_gap_eV": 4.05, "sizes_of_the_largest_moments_within_atomic_spheres_μB": {"Ni": 1.74}}, "structure": {"cell": {"a": 6.803, "b": 10.342, "c": 5.979}, "sites": [["Ni", "4c", 0, 0.0632, 0.25], ["Se", "8d", 0.1327, 0.3454, 0.0263], ["O", "4c", 0, 0.4302, 0.25], ["O", "8d", 0.1555, 0.069, 0.5478], ["O", "8d", 0.1929, 0.2063, 0.1514]], "relaxed_in": "r²SCAN+U (U = 2.4 eV on Ni)", "starting_structure": "a calculated one from the Open Quantum Materials Database"}, "ground_state": {"method": "r²SCAN+U", "program": "dft", "energy_above_hull_meV_per_atom": 0, "band_gap_eV": 3.16, "magnetic_order": "antiferromagnetic"}, "run_times": {"this_property": ["HSE06 single point with band energies (32 atoms, 18 k-points, bands at 6 k-points, spin-polarised): 3.0 min on 16 vCPUs (Intel Xeon)."]}}